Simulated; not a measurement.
{"material": "anatase TiO₂ with 1 Zr for Ti in 16 formula units, stress-free", "wanted": "its permittivity, soft modes and gap, as a capacitor's dielectric", "series": ["anatase TiO₂ with n times 1 Zr for Ti, in the lowest arrangement found, stress-free: the share changes", "anatase TiO₂ with n times 1 Zr for Ti, with its cations in a quasi-random order, stress-free: the share changes", "anatase TiO₂ with 1 M for Ti in 16 formula units, stress-free: M changes"], "method": "Plane-wave PAW DFT in VASP 6.6.1 (a patched build, r10), at 0 K and without spin, in a neutral periodic cell, Ti₁₅ZrO₃₂. It has a cutoff of 600 eV, mostly the GW potentials, a correction for Pulay stress, and 4 k-points, moved a quarter of a step off Γ. The learned potential PET-MAD searched for distortions from 34 shaken starts, and PBEsol relaxed its lowest minimum. Each functional relaxed the atoms and the lattice itself, and went on downhill wherever a vibration at Γ was unstable, alone or with a strain, whose stiffness was taken from the learned potential. So only distortions with this cell's period were tried. Force constants are by central differences: along all 141 directions in PBEsol, and along the soft and polar ones (22 in r²SCAN+rVV10 and 22 in the LDA) in the others, with PBEsol's between the rest. Optical permittivities and Born charges are by perturbation theory, which VASP doesn't have for meta-GGAs. So each permittivity that is labelled r²SCAN+rVV10 has that functional's structure and forces, but PBEsol's optical part and Born charges on that structure. For fields of 1 MV/cm, the atoms are relaxed at fixed strain under the field's forces on their zero-field Born charges, with the symmetry that the field leaves. Gaps are on a finer mesh through Γ. A hybrid's is for the r²SCAN+rVV10 structure, as PBEsol's gap there plus the hybrid's change from it on a coarse mesh. The dielectric-dependent hybrid is PBE0 with its share of exact exchange set to 1 over PBEsol's mean optical permittivity there.", "definitions": "Permittivities are relative and at fixed strain, for one domain with classical ions at 0 K, and have no part from moving walls, hopping defects or carriers. a, b and c are the conventional axes of the ideal anatase structure, as this cell deforms them. Where it shears them, values along a, b and c are along the three perpendicular directions that lie nearest to them. A mean is a third of the trace. A numerical range is for every force constant being 0.1 eV/Å² stiffer or softer, and a permittivity is given as over a value where a direction that carries a dipole is too flat to resolve. The permittivity between two fields is the change in electric displacement over the change in field, each applied to the relaxed cell. An axis's soft mode is the lowest transverse vibration that gives at least a tenth of the ions' permittivity along it, or else the one that gives most. Where several give about a tenth, a slight change in the forces can change which that is. A negative frequency is an imaginary one. A polar distortion is one that allows a polarisation which the ions on their ideal sites wouldn't, and may be only a dopant's off-centring. Shifts are from the nearest ideal sites, less the anions' mean shift. Their polarisation has no part from the electrons, and includes that of the atoms that move around a dopant or vacancy, which isn't ferroelectricity. Space groups hold within 0.012 Å, and coordinations are Hoppe's effective ones. A cell's framework is the bonds of the cations on Ti's sites, up to 1.3 times each one's mean length. The cell counts as its phase while it keeps most of the ideal framework's bonds, gains few others, and keeps roughly its shape, so it may be tilted, distorted, or rebuilt around a dopant.", "known_errors": ["Against measurements, where the first method is judged by marks that were set beforehand. In these checks alone, a cell with any polar distortion counts as having a 1/ε of 0, since none of the measured crystals is ferroelectric.", "1/ε of rutile, anatase, SnO₂ and GeO₂ at room temperature, in r²SCAN+rVV10, PBEsol and the LDA: 7 values are off by a mean 27%, 31% and 21%, or with signs −23%, −31% and −19% (mark 20%). That misses.", "1/ε of rutile, titanates and BaZrO₃ under 50 K, in r²SCAN+rVV10, PBEsol and the LDA: 6 values are off by a mean 32%, 49% and 31%, or with signs −27%, −49% and −2.7% (mark 20%). That misses.", "1/ε between undoped oxides or their axes, in r²SCAN+rVV10, PBEsol and the LDA: 20 changes are off by 23%, 24% and 26% of their mean size (mark 50%); the sign is right in 20, 20 and 20 of 20 (mark 80%). That passes. Scored again afterwards, with each polar cell's own permittivity: 20 changes are off by 24%, 26% and 26% of their mean size; the sign is right in 20, 19 and 20 of 20.", "1/ε with doping or alloying, in rutile, perovskites and MgO, where Al in rutile has only a sign, in r²SCAN+rVV10, PBEsol and the LDA: 7 changes are off by 132%, 122% and 136% of their mean size (mark 50%); the sign is right in 8, 5 and 7 of 10 (mark 80%). That misses. Scored again afterwards, with each polar cell's own permittivity: 7 changes are off by 62%, 72% and 63% of their mean size; the sign is right in 8, 6 and 7 of 10.", "SrTiO₃'s permittivity between ±1 MV/cm at room temperature, from a fit that is probably extrapolated, and which of two directions in rutile a field lowers more, in r²SCAN+rVV10, PBEsol and the LDA: 1 value is off by 39%, 54% and 17%, or with signs 39%, 54% and 17% (mark 30%); the sign is right in 1, 1 and 1 of 1 (mark 100%). That misses.", "Undoped oxides' soft modes at room temperature, in r²SCAN+rVV10, PBEsol and the LDA: 11 values are off by a mean 17%, 27% and 15%, or with signs −14%, −27% and −9% (mark 15%). That misses.", "Undoped oxides' lattice constants at room temperature, in r²SCAN+rVV10, PBEsol and the LDA: 12 values are off by a mean 0.2%, 0.3% and 1.2%, or with signs −0.2%, −0.3% and −1.2% (mark 0.5%). That passes.", "Undoped oxides' optical permittivity, which for the first method is PBEsol's on its structure, in r²SCAN+rVV10, PBEsol and the LDA: 7 values are off by a mean 15%, 16% and 15%, or with signs 15%, 16% and 15% (mark 10%). That misses.", "Undoped oxides' gaps, mostly optical ones, in HSE06, the dielectric-dependent hybrid, r²SCAN+rVV10, PBEsol and the LDA: 18 values are off by a mean 8%, 6%, 29%, 42% and 40%, or with signs −2.6%, 3.0%, −29%, −42% and −40% (mark 10%); 11 changes are off by 38%, 20%, 38%, 48% and 43% of their mean size (mark 50%); the sign is right in 10, 11, 10, 9 and 10 of 11 (mark 80%). That passes.", "A ferroelectric cell's permittivity is that of one frozen domain. So a dopant or strain that makes it more polar can lower it here, and yet raise it at room temperature, by bringing the Curie point nearer. No such permittivity has a check against measurements.", "A finer k-mesh moved a soft mode's force constant by up to 0.1 eV/Å² in rutile, anatase and SrTiO₃, which is about 3% of a permittivity of 100, and 30% of one of 1,000. Equivalent axes can differ by as much. Four cases were repeated whole on finer meshes, which moved their gaps by under 1%.", "In the first 63 repeats in Quantum ESPRESSO, with other potentials, PBEsol's 1/ε differed by a median 3%. Soft crystals differed more: KTaO₃'s permittivity was about 330 here and 2,500 there, and BaO's 109 and 75.", "A doped cell is one arrangement, and not an average over them. So the arrangement, and the cell's shape, can decide the sign of a change, and of a trend with the share.", "The learned potential slightly favours polar forms. Of the first 135 cells that were searched again from another seed, two ended lower, by 1 and 4 meV per formula unit. "], "static_permittivity_along_a_b_c": {"r²SCAN+rVV10": [63.7, 63.7, 26.7], "PBEsol": [71.6, 71.6, 28.3], "LDA": [56.8, 56.8, 26.3]}, "mean_static_permittivity": {"r²SCAN+rVV10": 51.3, "PBEsol": 57.2, "LDA": 46.7}, "optical_permittivity_along_a_b_c": {"PBEsol on the r²SCAN+rVV10 structure": [6.71, 6.71, 6.12], "PBEsol": [6.69, 6.69, 6.12], "LDA": [6.73, 6.73, 6.12]}, "along b (the most polarisable axis in PBEsol)": {"static_permittivity's_numerical_range": {"r²SCAN+rVV10": [62.5, 65.0], "PBEsol": [70.0, 73.5], "LDA": [55.9, 57.8]}, "permittivity_between_fields_of_±1_MV_per_cm": {"r²SCAN+rVV10": 62.5, "PBEsol": 69.1, "LDA": 56.1}, "polarisation_gained_in_each_field_uC_per_cm2": {"r²SCAN+rVV10": [5.44, 5.44], "PBEsol": [6.03, 6.03], "LDA": [4.88, 4.88]}, "energy_stored_in_each_field_J_per_cm3": {"r²SCAN+rVV10": [2.7, 2.7], "PBEsol": [2.97, 2.97], "LDA": [2.42, 2.42]}}, "soft_mode_along_a_b_c_per_cm": {"r²SCAN+rVV10": [238, 238, 326], "PBEsol": [226, 226, 314], "LDA": [240, 240, 333]}, "its_share_of_the_ions'_permittivity": {"r²SCAN+rVV10": [0.6, 0.6, 0.65], "PBEsol": [0.53, 0.53, 0.61], "LDA": [0.57, 0.57, 0.58]}, "the_cell's_lowest_and_highest_optical_vibration_per_cm": {"PBEsol": [62, 837]}, "gap_eV": {"r²SCAN+rVV10": 2.55, "PBEsol": 2.15, "LDA": 2.12, "HSE06": 3.7, "dielectric-dependent hybrid": 3.54}, "dielectric-dependent_hybrid's_share_of_exact_exchange": 0.154, "space_group": {"r²SCAN+rVV10": "P-4m2", "PBEsol": "P-4m2", "LDA": "P-4m2"}, "a_b_c_A": {"r²SCAN+rVV10": [3.789, 3.789, 9.614], "PBEsol": [3.783, 3.783, 9.637], "LDA": [3.756, 3.756, 9.548]}, "angles_deg": {"r²SCAN+rVV10": [90.0, 90.0, 90.0], "PBEsol": [90.0, 90.0, 90.0], "LDA": [90.0, 90.0, 90.0]}, "volume_per_formula_unit_A3": {"r²SCAN+rVV10": 34.5, "PBEsol": 34.48, "LDA": 33.67}, "mean_polar_shift_of_Ti_along_a_b_c_A": {"r²SCAN+rVV10": [0.0, 0.0, 0.0], "PBEsol": [0.0, 0.0, 0.0], "LDA": [0.0, 0.0, 0.0]}, "what_explains_them_in_r²SCAN+rVV10": {"by_element": {"Ti": {"mean_bond_A": 1.948, "shortest_bond_A": 1.885, "coordination": 5.9, "largest_shift_A": 0.08, "mean_PBEsol_born_charge_along_a_b_c_e": [6.51, 6.51, 5.67]}, "Zr": {"mean_bond_A": 2.052, "shortest_bond_A": 2.026, "coordination": 5.9, "largest_shift_A": 0.0, "mean_PBEsol_born_charge_along_a_b_c_e": [6.04, 6.04, 5.69]}, "O": {"largest_shift_A": 0.12, "mean_PBEsol_born_charge_along_a_b_c_e": [-3.24, -3.24, -2.83]}}, "framework's_bonds": {"ideal": 96, "lost": 0, "new": 0}, "valence_edge": {"over_the_mean_potential_at_the_oxygen_cores_eV": 122.29, "elements'_shares": {"O": 0.97}}, "conduction_edge": {"over_the_mean_potential_at_the_oxygen_cores_eV": 124.84, "elements'_shares": {"Ti": 0.97}}}, "changes": {"from": "anatase TiO₂, stress-free", "1000 over the mean static permittivity": {"r²SCAN+rVV10": -1.5, "PBEsol": -1.8, "LDA": -1.0, "methods_agree_on_the_sign": "yes"}, "the permittivity between fields of ±1 MV/cm along the most polarisable axis": {"r²SCAN+rVV10": 5.2, "PBEsol": 6.5, "LDA": 3.0, "methods_agree_on_the_sign": "yes"}, "the gap, in eV": {"r²SCAN+rVV10": 0.0, "PBEsol": 0.01, "LDA": 0.01, "HSE06": 0.01, "dielectric-dependent hybrid": 0.04, "methods_agree_on_the_sign": "too close to tell"}}, "r²SCAN+rVV10_structure": {"cell_A": [[7.578, 0.0, 0.0], [0.0, 7.578, 0.0], [0.0, 0.0, 9.614]], "fractional_positions": {"Ti": "0.9974 0.0000 0.0084; 0.2500 0.2526 0.4916; 0.9979 0.2521 0.2500; 0.0002 0.5000 0.9993; 0.2500 0.7474 0.4916; 0.9979 0.7479 0.2500; 0.2500 0.5000 0.7472; 0.5026 0.0000 0.0084; 0.7500 0.2498 0.5007; 0.5021 0.2521 0.2500; 0.7500 0.0000 0.7528; 0.4998 0.5000 0.9993; 0.7500 0.7502 0.5007; 0.5021 0.7479 0.2500; 0.7500 0.5000 0.7500", "Zr": "0.2500 0.0000 0.7500", "O": "0.9975 0.0000 0.2111; 0.2500 0.2592 0.6981; 0.9984 0.2508 0.4558; 0.2500 0.0000 0.9703; 0.2500 0.0000 0.5297; 0.9992 0.2516 0.0442; 0.2500 0.2525 0.2889; 0.9908 0.0000 0.8019; 0.9986 0.5000 0.2076; 0.2500 0.7408 0.6981; 0.9984 0.7492 0.4558; 0.2500 0.5000 0.9551; 0.2500 0.5000 0.5334; 0.9992 0.7484 0.0442; 0.2500 0.7475 0.2889; 0.0000 0.5000 0.7928; 0.5025 0.0000 0.2111; 0.7500 0.2500 0.7072; 0.5016 0.2508 0.4558; 0.7500 0.0000 0.9666; 0.7500 0.0000 0.5449; 0.5008 0.2516 0.0442; 0.7500 0.2514 0.2924; 0.5092 0.0000 0.8019; 0.5014 0.5000 0.2076; 0.7500 0.7500 0.7072; 0.5016 0.7492 0.4558; 0.7500 0.5000 0.9566; 0.7500 0.5000 0.5434; 0.5008 0.7484 0.0442; 0.7500 0.7486 0.2924; 0.5000 0.5000 0.7928"}}, "run_times": ["a search with the learned potential PET-MAD (48 atoms): 147 s on 16 vCPUs (AMD EPYC).", "PBEsol relaxation in VASP, 2 runs (48 atoms): 182 to 372 s each on 32 vCPUs (AMD EPYC).", "PBEsol forces on displaced atoms in VASP, 2 runs (48 atoms): 2,091 to 2,473 s each on 32 vCPUs (AMD EPYC).", "forces on displaced atoms in VASP, with no result as it passed its time limit: 9,004 s on 32 vCPUs (Intel Xeon).", "r²SCAN+rVV10 relaxation in VASP (48 atoms): 1,904 s on 32 vCPUs (AMD EPYC).", "PBEsol permittivity and Born charges by perturbation theory in VASP, 2 runs (48 atoms): 1,684 to 1,996 s each on 32 vCPUs (AMD EPYC, Intel Xeon).", "r²SCAN+rVV10 forces on displaced atoms in VASP, 2 runs (48 atoms): 1,295 to 1,320 s each on 32 vCPUs (AMD EPYC, Intel Xeon).", "r²SCAN+rVV10 relaxation under constant forces in VASP (48 atoms): 1,673 s on 32 vCPUs (AMD EPYC).", "r²SCAN+rVV10 levels on a fine mesh in VASP (48 atoms): 1,432 s on 32 vCPUs (AMD EPYC).", "PBEsol relaxation under constant forces in VASP (48 atoms): 197 s on 32 vCPUs (Intel Xeon).", "PBEsol levels on a fine mesh in VASP, 2 runs (48 atoms): 520 to 836 s each on 32 vCPUs (AMD EPYC, Intel Xeon).", "LDA relaxation in VASP (48 atoms): 456 s on 32 vCPUs (AMD EPYC).", "LDA forces on displaced atoms in VASP (48 atoms): 836 s on 32 vCPUs (AMD EPYC).", "LDA permittivity and Born charges by perturbation theory in VASP (48 atoms): 1,798 s on 32 vCPUs (AMD EPYC).", "LDA relaxation under constant forces in VASP (48 atoms): 265 s on 32 vCPUs (AMD EPYC).", "LDA levels on a fine mesh in VASP (48 atoms): 894 s on 32 vCPUs (AMD EPYC).", "HSE06 single point in VASP (48 atoms): 2,029 s on 32 vCPUs (AMD EPYC).", "dielectric-dependent hybrid single point in VASP (48 atoms): 1,280 s on 32 vCPUs (AMD EPYC)."]}